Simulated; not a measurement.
{"formula": "CdZnTe2", "space_group": "I-42d", "property": "band gap", "method": {"name": "HSE06, without phonons or spin–orbit coupling, but for the values that name the coupling", "program": "our DFT code", "known_error": "In our tests on 150 semiconductors to which it gave 1 to 4 eV, HSE06 missed the measured gap by 0.3 eV on average, and was up to about 1 eV too narrow in ionic ones."}, "notes": ["The change that spin–orbit coupling makes to the gap is from HSE06 made self-consistent with it.", "In our tests on 16 gaps under 4 eV, HSE06 with the coupling was 0.2 eV narrower than measured on average, and it can be 1 eV narrower in an ionic crystal.", "The remaining notes are on the crystal's structure and ground state.", "Only estimates put some other structures of this formula higher, so one may still be lower. They rest partly on a stored DFT result in VASP's r²SCAN+rVV10, shifted by a fit to the scale of our DFT code's r²SCAN+rVV10, and partly on a structure that a learned potential relaxed, and DFT didn't."], "structure": {"cell": {"a": 6.321, "c": 12.481}, "sites": [["Cd", "4a", 0, 0, 0], ["Zn", "4b", 0, 0, 0.5], ["Te", "8d", 0.2745, 0.25, 0.125]], "relaxed_in": "r²SCAN+rVV10", "starting_structure": "a calculated one from the Materials Project"}, "values": {"band_gap_eV": 1.88, "gap_type": "direct", "valence_top_at": "Γ", "conduction_bottom_at": "Γ", "least_direct_gap_eV": 1.88, "band_gap_with_spin_orbit_eV": 1.58, "least_direct_gap_with_spin_orbit_eV": 1.58}, "ground_state": {"method": "r²SCAN+rVV10", "program": "our DFT code", "energy_above_hull_meV_per_atom": 4, "band_gap_eV": 1.45, "band_gap_with_spin_orbit_eV": 1.19, "magnetic_order": "none"}, "run_times": {"this_property": ["Our DFT code, HSE06 single point, 2 runs (8 atoms): 13 s (16 k-points) and 34 s (75 k-points) on 16 vCPUs (AMD EPYC).", "Our DFT code, HSE06+SOC single point (8 atoms, 16 k-points): 55 s on 16 vCPUs (AMD EPYC).", "Together these used 27 vCPU-minutes."]}}